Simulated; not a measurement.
{"series": "GaN with n As on anion sites, in a cell of 48 formula units, stress-free", "what_changes": "the number n", "about": "These values are gathered from the members' own records, and the series may have further members that aren't given here. A pair of members is compared in the methods that have both. The methods disagree on it if two put it in opposite orders, each by more than any stated margin, and it's otherwise too close to tell if one is within that margin. Signs are counted likewise. A percentage is null where the mean size is within the margin. Agreement between methods doesn't show that they're right.", "quantities": [{"quantity": "the rock salt phase's energy over the wurtzite phase's, in meV per formula unit", "methods_and_checks": ["DFT, from structures that the learned potential PET-MAD proposed. Each semilocal functional has its own relaxations, and any other method is a single point on those of r²SCAN+rVV10. Rock salt's cations are always quasi-random. The nearest checks against measurements follow, for r²SCAN+rVV10. The dopant's share past which rock salt is lower than wurtzite, against where it first appears in films: 33% off on 4 values (mark 25%). This missed our marks. It's 49% against 35 to 40% in AlScN, 37% against 58% in ZnMgO, and 19% against 30% in AlCrN."], "members": [{"member": "n = 0 (Ga48N48)", "r²SCAN+rVV10": 891.3, "r²SCAN": 947.1, "PBEsol": 860.5, "LDA": 880.6, "HSE06": 955.1, "RPA@r²SCAN": 882.7}, {"member": "n = 1 (Ga48N47As)", "r²SCAN+rVV10": 920.3, "r²SCAN": 975.0, "PBEsol": 882.1, "LDA": 903.2, "HSE06": 985.1}, {"member": "n = 2 (Ga48N46As2)", "note": "No value, as the rock salt phase distorted past our own limit of 0.40 Å rms."}, {"member": "n = 4 (Ga48N44As4)", "note": "No value, as the rock salt phase distorted past our own limit of 0.40 Å rms."}], "agreement": {"margin": 2.0, "all methods": {"on_each_member's_sign": {"agree": 2, "disagree": 0}, "on_each_pair's_order": {"agree": 1, "disagree": 0}}, "r²SCAN against r²SCAN+rVV10": {"on_each_member's_sign": {"agree": 2, "disagree": 0}, "on_each_pair's_order": {"agree": 1, "disagree": 0}, "mean_difference": 55.3, "mean_absolute_difference_as_percent_of_the_mean_size": 6.1, "mean_absolute_difference_in_changes_between_members_as_percent_of_their_mean_size": 3.8}, "PBEsol against r²SCAN+rVV10": {"on_each_member's_sign": {"agree": 2, "disagree": 0}, "on_each_pair's_order": {"agree": 1, "disagree": 0}, "mean_difference": -34.5, "mean_absolute_difference_as_percent_of_the_mean_size": 3.8, "mean_absolute_difference_in_changes_between_members_as_percent_of_their_mean_size": 25.5}, "LDA against r²SCAN+rVV10": {"on_each_member's_sign": {"agree": 2, "disagree": 0}, "on_each_pair's_order": {"agree": 1, "disagree": 0}, "mean_difference": -13.9, "mean_absolute_difference_as_percent_of_the_mean_size": 1.5, "mean_absolute_difference_in_changes_between_members_as_percent_of_their_mean_size": 22.1}, "HSE06 against r²SCAN+rVV10": {"on_each_member's_sign": {"agree": 2, "disagree": 0}, "on_each_pair's_order": {"agree": 1, "disagree": 0}, "mean_difference": 64.3, "mean_absolute_difference_as_percent_of_the_mean_size": 7.1, "mean_absolute_difference_in_changes_between_members_as_percent_of_their_mean_size": 3.4}}}, {"quantity": "the wurtzite phase's gap, in eV", "methods_and_checks": ["DFT, from structures that the learned potential PET-MAD proposed. Each semilocal functional has its own relaxations, and any other method is a single point on those of r²SCAN+rVV10. The gap counts a defect's level. The nearest checks against measurements follow. The HSE06 gap, against AlScN, AlBN, AlYN and ZnMgO films: 12% off on 13 values (mark 10%); the changes are 39% off; 7 of 8 go the right way. This missed our marks."], "members": [{"member": "n = 0 (Ga48N48)", "r²SCAN+rVV10": 2.37, "r²SCAN": 2.36, "PBEsol": 1.89, "LDA": 2.13, "HSE06": 3.26, "G₀W₀@r²SCAN": 3.6}, {"member": "n = 1 (Ga48N47As)", "r²SCAN+rVV10": 1.87, "r²SCAN": 1.86, "PBEsol": 1.39, "LDA": 1.61, "HSE06": 2.66}, {"member": "n = 2 (Ga48N46As2)", "r²SCAN+rVV10": 1.8, "r²SCAN": 1.79, "PBEsol": 1.32, "LDA": 1.53, "HSE06": 2.58}, {"member": "n = 4 (Ga48N44As4)", "r²SCAN+rVV10": 1.72, "r²SCAN": 1.71, "PBEsol": 1.25, "LDA": 1.45, "HSE06": 2.48}], "agreement": {"margin": 0.03, "all methods": {"on_each_member's_sign": {"agree": 4, "disagree": 0}, "on_each_pair's_order": {"agree": 6, "disagree": 0}}, "r²SCAN against r²SCAN+rVV10": {"on_each_member's_sign": {"agree": 4, "disagree": 0}, "on_each_pair's_order": {"agree": 6, "disagree": 0}, "mean_difference": -0.01, "mean_absolute_difference_as_percent_of_the_mean_size": 0.5, "mean_absolute_difference_in_changes_between_members_as_percent_of_their_mean_size": 0.0}, "PBEsol against r²SCAN+rVV10": {"on_each_member's_sign": {"agree": 4, "disagree": 0}, "on_each_pair's_order": {"agree": 6, "disagree": 0}, "mean_difference": -0.478, "mean_absolute_difference_as_percent_of_the_mean_size": 24.6, "mean_absolute_difference_in_changes_between_members_as_percent_of_their_mean_size": 1.5}, "LDA against r²SCAN+rVV10": {"on_each_member's_sign": {"agree": 4, "disagree": 0}, "on_each_pair's_order": {"agree": 6, "disagree": 0}, "mean_difference": -0.26, "mean_absolute_difference_as_percent_of_the_mean_size": 13.4, "mean_absolute_difference_in_changes_between_members_as_percent_of_their_mean_size": 5.0}, "HSE06 against r²SCAN+rVV10": {"on_each_member's_sign": {"agree": 4, "disagree": 0}, "on_each_pair's_order": {"agree": 6, "disagree": 0}, "mean_difference": 0.805, "mean_absolute_difference_as_percent_of_the_mean_size": 41.5, "mean_absolute_difference_in_changes_between_members_as_percent_of_their_mean_size": 19.8}}}, {"quantity": "the barrier to uniform reversal by the layered hexagonal structure, in meV per formula unit", "methods_and_checks": ["DFT, from structures that the learned potential PET-MAD proposed. Each semilocal functional has its own relaxations, and any other method is a single point on those of r²SCAN+rVV10. A barrier is its top over the starting state, so it leaves out the larger climb from any lower structure on the way. Barriers have no measured values. The nearest checks against measurements follow, for r²SCAN+rVV10. The steepest slope of a uniform reversal's energy against its polarisation, in stress-free cells, against alloy films' coercive fields: 4.0 times as large on 9 values (mark 50%). This missed our marks. In clamped AlScN it's 6 times. Films switch by nuclei and moving walls. That slope's relative changes, against those of coercive fields: the changes are 39% off; 12 of 14 go the right way. This met our marks."], "members": [{"member": "n = 0 (Ga48N48)", "r²SCAN+rVV10": 490.2, "r²SCAN": 495.4, "PBEsol": 468.1, "LDA": 487.0, "HSE06": 489.7, "RPA@r²SCAN": 488.3}, {"member": "n = 1 (Ga48N47As)", "r²SCAN+rVV10": 492.3, "r²SCAN": 495.6, "PBEsol": 468.9, "LDA": 488.3, "HSE06": 491.1}, {"member": "n = 2 (Ga48N46As2)", "r²SCAN+rVV10": 515.8, "r²SCAN": 518.1, "PBEsol": 491.0, "LDA": 510.6, "HSE06": 514.6}, {"member": "n = 4 (Ga48N44As4)", "r²SCAN+rVV10": 534.9, "r²SCAN": 533.9, "PBEsol": 508.1, "LDA": 528.5, "HSE06": 532.2}], "agreement": {"margin": 2.0, "all methods": {"on_each_member's_sign": {"agree": 4, "disagree": 0}, "on_each_pair's_order": {"agree": 5, "disagree": 0, "too_close_to_tell": 1}}, "r²SCAN against r²SCAN+rVV10": {"on_each_member's_sign": {"agree": 4, "disagree": 0}, "on_each_pair's_order": {"agree": 5, "disagree": 0, "too_close_to_tell": 1}, "mean_difference": 2.45, "mean_absolute_difference_as_percent_of_the_mean_size": 0.6, "mean_absolute_difference_in_changes_between_members_as_percent_of_their_mean_size": 12.4}, "PBEsol against r²SCAN+rVV10": {"on_each_member's_sign": {"agree": 4, "disagree": 0}, "on_each_pair's_order": {"agree": 5, "disagree": 0, "too_close_to_tell": 1}, "mean_difference": -24.3, "mean_absolute_difference_as_percent_of_the_mean_size": 4.8, "mean_absolute_difference_in_changes_between_members_as_percent_of_their_mean_size": 9.8}, "LDA against r²SCAN+rVV10": {"on_each_member's_sign": {"agree": 4, "disagree": 0}, "on_each_pair's_order": {"agree": 5, "disagree": 0, "too_close_to_tell": 1}, "mean_difference": -4.7, "mean_absolute_difference_as_percent_of_the_mean_size": 0.9, "mean_absolute_difference_in_changes_between_members_as_percent_of_their_mean_size": 6.9}, "HSE06 against r²SCAN+rVV10": {"on_each_member's_sign": {"agree": 4, "disagree": 0}, "on_each_pair's_order": {"agree": 5, "disagree": 0, "too_close_to_tell": 1}, "mean_difference": -1.4, "mean_absolute_difference_as_percent_of_the_mean_size": 0.3, "mean_absolute_difference_in_changes_between_members_as_percent_of_their_mean_size": 4.2}}}, {"quantity": "the barrier on the lowest free path found, in meV per formula unit", "methods_and_checks": ["DFT, from structures that the learned potential PET-MAD proposed. Each semilocal functional has its own relaxations, and any other method is a single point on those of r²SCAN+rVV10. A barrier is its top over the starting state, so it leaves out the larger climb from any lower structure on the way. On a free path the rows of atoms needn't reverse in step, so its barrier depends on the cell's size. The main method is r²SCAN+rVV10. The other methods have only the saddle that is highest in the main one. Barriers have no measured values. The nearest checks against measurements follow, for r²SCAN+rVV10. The steepest slope of a uniform reversal's energy against its polarisation, in stress-free cells, against alloy films' coercive fields: 4.0 times as large on 9 values (mark 50%). This missed our marks. In clamped AlScN it's 6 times. Films switch by nuclei and moving walls. That slope's relative changes, against those of coercive fields: the changes are 39% off; 12 of 14 go the right way. This met our marks."], "members": [{"member": "n = 0 (Ga48N48)", "r²SCAN+rVV10": 126.2, "r²SCAN": 120.0, "PBEsol": 118.5, "LDA": 126.6, "HSE06": 116.4}, {"member": "n = 1 (Ga48N47As)", "r²SCAN+rVV10": 115.9, "r²SCAN": 109.0, "PBEsol": 108.8, "LDA": 116.7, "HSE06": 105.3}, {"member": "n = 2 (Ga48N46As2)", "r²SCAN+rVV10": 116.9, "r²SCAN": 112.5, "PBEsol": 110.4, "LDA": 116.7, "HSE06": 110.8}, {"member": "n = 4 (Ga48N44As4)", "r²SCAN+rVV10": 120.2, "r²SCAN": 113.0, "PBEsol": 112.6, "LDA": 120.3, "HSE06": 109.6}], "agreement": {"margin": 2.0, "all methods": {"on_each_member's_sign": {"agree": 4, "disagree": 0}, "on_each_pair's_order": {"agree": 4, "disagree": 0, "too_close_to_tell": 2}}, "r²SCAN against r²SCAN+rVV10": {"on_each_member's_sign": {"agree": 4, "disagree": 0}, "on_each_pair's_order": {"agree": 4, "disagree": 0, "too_close_to_tell": 2}, "mean_difference": -6.18, "mean_absolute_difference_as_percent_of_the_mean_size": 5.2, "mean_absolute_difference_in_changes_between_members_as_percent_of_their_mean_size": 26.6}, "PBEsol against r²SCAN+rVV10": {"on_each_member's_sign": {"agree": 4, "disagree": 0}, "on_each_pair's_order": {"agree": 5, "disagree": 0, "too_close_to_tell": 1}, "mean_difference": -7.23, "mean_absolute_difference_as_percent_of_the_mean_size": 6.0, "mean_absolute_difference_in_changes_between_members_as_percent_of_their_mean_size": 12.0}, "LDA against r²SCAN+rVV10": {"on_each_member's_sign": {"agree": 4, "disagree": 0}, "on_each_pair's_order": {"agree": 5, "disagree": 0, "too_close_to_tell": 1}, "mean_difference": 0.275, "mean_absolute_difference_as_percent_of_the_mean_size": 0.3, "mean_absolute_difference_in_changes_between_members_as_percent_of_their_mean_size": 9.6}, "HSE06 against r²SCAN+rVV10": {"on_each_member's_sign": {"agree": 4, "disagree": 0}, "on_each_pair's_order": {"agree": 4, "disagree": 0, "too_close_to_tell": 2}, "mean_difference": -9.28, "mean_absolute_difference_as_percent_of_the_mean_size": 7.7, "mean_absolute_difference_in_changes_between_members_as_percent_of_their_mean_size": 41.8}}}, {"quantity": "the polarisation that reverses by the layered hexagonal structure, in μC/cm²", "methods_and_checks": ["DFT, from structures that the learned potential PET-MAD proposed. Each semilocal functional has its own relaxations, and any other method is a single point on those of r²SCAN+rVV10. The nearest checks against measurements follow, for r²SCAN+rVV10. The polarisation, against the remanent one of AlScN, AlBN, AlYN, AlGdN, GaScN and ZnMgO films: 7% off on 15 values (mark 10%); the changes are 37% off; 6 of 6 go the right way. This met our marks."], "members": [{"member": "n = 0 (Ga48N48)", "r²SCAN+rVV10": 134.2, "r²SCAN": 133.5, "PBEsol": 133.7, "LDA": 136.6}, {"member": "n = 1 (Ga48N47As)", "r²SCAN+rVV10": 132.8, "r²SCAN": 132.1, "PBEsol": 132.4, "LDA": 135.1}, {"member": "n = 2 (Ga48N46As2)", "r²SCAN+rVV10": 130.8, "r²SCAN": 130.2, "PBEsol": 130.3, "LDA": 133.1}, {"member": "n = 4 (Ga48N44As4)", "r²SCAN+rVV10": 127.9, "r²SCAN": 127.3, "PBEsol": 127.3, "LDA": 130.1}], "agreement": {"margin": 0.3, "all methods": {"on_each_member's_sign": {"agree": 4, "disagree": 0}, "on_each_pair's_order": {"agree": 6, "disagree": 0}}, "r²SCAN against r²SCAN+rVV10": {"on_each_member's_sign": {"agree": 4, "disagree": 0}, "on_each_pair's_order": {"agree": 6, "disagree": 0}, "mean_difference": -0.65, "mean_absolute_difference_as_percent_of_the_mean_size": 0.5, "mean_absolute_difference_in_changes_between_members_as_percent_of_their_mean_size": 1.9}, "PBEsol against r²SCAN+rVV10": {"on_each_member's_sign": {"agree": 4, "disagree": 0}, "on_each_pair's_order": {"agree": 6, "disagree": 0}, "mean_difference": -0.5, "mean_absolute_difference_as_percent_of_the_mean_size": 0.4, "mean_absolute_difference_in_changes_between_members_as_percent_of_their_mean_size": 2.9}, "LDA against r²SCAN+rVV10": {"on_each_member's_sign": {"agree": 4, "disagree": 0}, "on_each_pair's_order": {"agree": 6, "disagree": 0}, "mean_difference": 2.3, "mean_absolute_difference_as_percent_of_the_mean_size": 1.8, "mean_absolute_difference_in_changes_between_members_as_percent_of_their_mean_size": 2.9}}}]}